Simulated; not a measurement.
{"formula": "YbVO3", "space_group": "P-1", "property": "orbital make-up of the electronic states", "method": {"name": "r²SCAN+U (U = 1 eV on V), with Löwdin's projections of the states", "program": "our DFT code", "known_error": "In our tests on eleven compounds of Cr to Ni, VASP's U, which acts on other orbitals than our DFT code's, gave the d states 1 to 9 points more of the valence edge, in one made the lowest empty state another band's, and moved the d states' centre up by up to 0.4 eV and the anion's p down by up to 0.6 in the five where those were compared, while another choice of orbitals often changes a share by 10 to 60% of itself."}, "notes": ["Our DFT code projects the states on free atoms' orbitals, made orthogonal by Löwdin's method, and our own script averages over energy, so counts and shares are approximate.", "A shell's centre is the mean energy of the middle 80% of its filled states, over all its element's atoms, and its marks are the means around their 10% and 90% points. Its count includes its share of the bonds, so a formally empty shell has one too.", "What a shell has below the lowest energy that is counted, as in the 2s bands of N, O and F, is left out, so its count can be short.", "Energies are from the Fermi level, and states are counted down to −12 eV. A shell may have gaps between its marks, so its centre is a mean and needn't be a level. Weight in a distant band can pull a mark far out, and the centre too.", "The U lowers the filled states of the shell that it acts on and raises the empty ones, so these figures depend on its size.", "Densities of states are of both spins, and are converged to about 5%, except beside narrow peaks and in dips. Those at the Fermi level are averaged over about 0.1 eV, so beside a steep edge they take in its tail.", "The rest of the states lies in shells that aren't named, such as most elements' outer s, or in no orbital, as between the atoms. Most metals' empty p shells aren't projected on, so their neighbours' counts and shares take in part of that weight.", "The d shell of Yb is wide enough to take in part of the neighbours' states, so its weight in the filled states and at the Fermi level can be too high.", "These states are calculated without spin–orbit coupling, which would split Yb 4f.", "The remaining notes are on the crystal's structure and ground state.", "r²SCAN binds trivalent Yb too weakly, by about 0.6 eV for each Yb atom beyond its usual error, and divalent YbCl₂ by 0.4, in our tests against measurement. It also puts Yb's filled 4f levels too high, which narrows the gap of a compound of divalent Yb or closes it.", "r²SCAN+U can choose the wrong magnetic order, or give one to a crystal that really has none.", "With a U, an order of the d orbitals can distort a crystal far more than it really does."], "caution": "The crystal's structure or ground state is in some doubt; see the notes after the results.", "values": {"filled_shells": {"Yb 5d": {"electrons_per_atom": 1.0, "centre_eV": -5.22, "lower_mark_eV": -6.7, "upper_mark_eV": -3.1}, "Yb 4f": {"electrons_per_atom": 13.3, "centre_eV": -1.41, "lower_mark_eV": -2.1, "upper_mark_eV": -0.8}, "V 3d": {"electrons_per_atom": 3.1, "centre_eV": -3.4, "lower_mark_eV": -6.4, "upper_mark_eV": -0.4}, "O 2p": {"electrons_per_atom": 4.9, "centre_eV": -4.67, "lower_mark_eV": -6.4, "upper_mark_eV": -2.9}}, "states_at_the_fermi_level_per_eV_per_atom": 0.62, "mean_states_per_eV_per_atom_in_ranges_from_the_fermi_level": {"−1.5 to 0 eV": 1.08, "−0.3 to 0 eV": 0.32, "0 to 0.3 eV": 0.59, "0 to 1.5 eV": 0.28}, "shares_at_the_fermi_level_percent": {"Yb 4f": 83, "V 3d": 10, "O 2p": 5, "Yb 5d": 1, "the rest": 1}, "states_at_the_fermi_level_per_eV_per_atom_of_its_element": {"Yb 5d": 0.019, "Yb 4f": 2.6, "V 3d": 0.32, "O 2p": 0.055}}, "structure": {"cell": {"a": 5.241, "b": 5.525, "c": 7.566, "alpha": 90, "beta": 90.54, "gamma": 90.42}, "sites": [["Yb", "2i", 0.0168, 0.4324, 0.2456], ["Yb", "2i", 0.4791, 0.9338, 0.2499], ["V", "1a", 0, 0, 0], ["V", "1b", 0, 0, 0.5], ["V", "1e", 0.5, 0.5, 0], ["V", "1h", 0.5, 0.5, 0.5], ["O", "2i", 0.1092, 0.9623, 0.7466], ["O", "2i", 0.1903, 0.7036, 0.0563], ["O", "2i", 0.2076, 0.6915, 0.4466], ["O", "2i", 0.3042, 0.2003, 0.0539], ["O", "2i", 0.3039, 0.1996, 0.4448], ["O", "2i", 0.3954, 0.4652, 0.7513]], "relaxed_in": "r²SCAN+U (U = 1 eV on V)", "starting_structure": "a measured one from the Crystallography Open Database"}, "ground_state": {"method": "r²SCAN+U", "program": "our DFT code", "energy_above_hull_meV_per_atom": 0, "magnetic_order": "ferrimagnetic"}, "notes_on_the_results": {"notes": ["Within 1.5 eV of the Fermi level the density of states, per eV and atom and averaged over about 0.1 eV, is highest (5.43) at the lower end of that range. Within 1.5 eV of the Fermi level it is lowest (0.030) at +0.70 eV.", "The remaining notes are on the crystal's structure and ground state.", "The crystal's relaxation began in space group Pnma with 20 atoms in the primitive cell, and didn't keep that symmetry.", "The electrons with a U may settle in several states, and this is the lowest that a search found in this cell.", "The crystal comes out as a metal with its U, which suits insulators: a U favours moments, and an order of charges or orbitals that would open a gap can be missed."]}, "run_times": {"this_property": ["Our DFT code, r²SCAN+U single point with density of states (20 atoms, 245 k-points, 1,404-point k-mesh for the density of states, spin-polarised): 13 min on 16 vCPUs (AMD EPYC)."]}}